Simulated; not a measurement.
{"formula": "Li2AgHgF8", "space_group": "P-1", "property": "refractive index and optical absorption", "method": {"name": "r²SCAN by independent particles, moved to HSE06's gap, without excitons, local fields, phonons or spin–orbit coupling", "program": "dft", "known_error": "We have no test on magnets, and in our tests on 54 other crystals with direct gaps over 1.2 eV, it missed the refractive index measured below the gap by 3% on average."}, "notes": ["The onsets share the error of HSE06's gap. We have no test on such magnets, and in our tests on 44 magnetic insulators of 3d metals HSE06 missed the measured gap by 0.7 eV on average.", "The remaining notes are on the crystal's structure and ground state.", "The crystal's structure is within 0.1 Å of space group C2/m.", "r²SCAN can choose the wrong magnetic order, or give one to a crystal that really has none."], "caution": "Some of these results are doubtful; see the notes after them.", "structure": {"cell": {"a": 4.64, "b": 4.649, "c": 7.078, "alpha": 84.74, "beta": 85.05, "gamma": 88.45}, "sites": [["Li", "2i", 0.5003, 0.505, 0.253], ["Ag", "1a", 0, 0, 0], ["Hg", "1b", 0, 0, 0.5], ["F", "2i", 0.2037, 0.2049, 0.779], ["F", "2i", 0.2166, 0.2167, 0.2672], ["F", "2i", 0.2988, 0.7028, 0.0011], ["F", "2i", 0.3165, 0.6831, 0.4994]], "relaxed_in": "r²SCAN", "starting_structure": "a calculated one from the Alexandria database"}, "values": {"refractive_index_at_long_wavelengths": 1.95, "electronic_permittivity": 3.79, "refractive_index_at_589_nm": 2.79, "refractive_index_at_589_nm_by_polarisation": {"at 49° from c": 1.51, "at 41° from c": 2.12, "at 46° from b": 4.06}, "birefringence_at_long_wavelengths": 0.868, "birefringence_at_589_nm": 2.552, "abbe_number": null, "onset_of_direct_absorption_at_1_per_μm_eV": 2.25, "onset_above_band_gap_eV": 0.06, "onset_of_direct_absorption_at_10_per_μm_eV": 2.25, "direct_absorption_at_589_nm_per_μm": 0, "efficiency_of_an_ideal_solar_cell_0.5_μm_thick_by_direct_absorption_percent": 15.9}, "ground_state": {"method": "r²SCAN", "program": "dft", "energy_above_hull_meV_per_atom": 16, "magnetic_order": "antiferromagnetic"}, "notes_on_the_results": {"notes": ["Every transition is moved up by 1.34 eV, which makes the least direct gap 2.25 eV, as in HSE06. The band gap in HSE06 is 2.19 eV, and without phonons nothing is absorbed between the two.", "The transition across r²SCAN's least direct gap is weak: its Kane energy 2|p|²/m is 0.26 eV, as a mean over polarisations. No transition at that point up to 3.0 eV higher has a mean Kane energy of 1 eV. But absorption is strong just above that gap, so the transition across the least direct gap doesn't describe the edge.", "Some polarisation reaches 1 per μm at 2.25 eV, and at 2.91 eV all of them do, a spread of 0.66 eV. The first polarisation lies at 46° from b and the last at 43° from a, 89° apart.", "Up to 9 eV, the mean ε₂, smoothed by 0.1 eV, has peaks of 0.96 at 2.9 eV, 0.75 at 3.4 eV, 4.5 at 5.3 eV and 3.5 at 6.3 eV.", "The mean index doesn't rise from 656 nm to 486, where it is 2.34 and 0.97, so it has no Abbe number.", "Sunlight (AM1.5G) offers 10.8 mA/cm² above the band gap of 2.19 eV, of which a film 500 nm thick on a mirror, with no reflection at its front, absorbs 9.2 by direct transitions. With only the radiative loss of a perfect absorber with that gap, a film's efficiency would be 15.9%. That is as uncertain as the absorption near the edge.", "The shift exceeds the gap that it corrects, so the strength of the absorption near the edge is uncertain. Where that absorption is strong, the index is uncertain too, even at long wavelengths. In a magnet one shift for all transitions is crude, and those within an ion's own shell, which colour many such crystals, are missing. If p, d or f levels of Hg form a band edge, spin–orbit coupling mixes them, which can brighten a weak or forbidden transition, though not one that parity forbids, and can shrink the spread between polarisations.", "The remaining notes are on the crystal's structure and ground state.", "At its size, the gap in r²SCAN is typically 20 to 40% too narrow, by our tests, and can be under half the real one."]}, "run_times": {"this_property": ["HSE06 single point with band energies (24 atoms, 30 k-points, bands at 7 k-points, spin-polarised): 95 s on 16 vCPUs (Intel Xeon).", "r²SCAN single point with independent-particle optics (24 atoms, 128 k-points, 169 bands, k·p interpolation between the k-points, spin-polarised): 86 s on 16 vCPUs (AMD EPYC).", "r²SCAN single point with independent-particle optics (24 atoms, 128 k-points, 1 k-point for the optics, 31 empty bands, spin-polarised): 55 s on 16 vCPUs (Intel Xeon).", "Together these used 63 vCPU-minutes."]}}